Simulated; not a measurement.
{"formula": "MgTaN2", "space_group": "I4_1/amd", "property": "shifts of the vibrations at Γ with pressure", "method": {"name": "harmonic modes at Γ, from force constants by perturbation theory in r²SCAN, in cells with 2% less and more volume, with the shape and atoms relaxed", "program": "The DFT code, with our own scripts for the modes and their slopes", "known_error": "In our only test on a metal, Sb, the slope was nearly twice the measured one, while in 14 insulators without moments, half of 62 measured slopes, all under 10 cm⁻¹ per GPa, were met within 0.4."}, "notes": ["A Grüneisen parameter is −d ln ν/d ln V, and a slope is that times the frequency over the bulk modulus, both at zero pressure and 0 K.", "In our tests, two codes' Grüneisen parameters differed by up to 0.15 for lines above 170 cm⁻¹, and mostly by up to 0.4 for those from 90 to 150, and none under 90 was compared. For a line near 90 cm⁻¹ that pressure softens fast, they were −5.9 and −4.4.", "In our tests on 20 non-magnetic metals in r²SCAN, 1.5 times the k-points along each axis changed the highest line's Grüneisen parameter by 3% or less in 18, and by 10 and 14% in the other two.", "The k-points can move a metal's low modes far: in our tests a denser mesh raised one by half in one metal, and made a large imaginary one real in another.", "The values leave out spin–orbit coupling."], "caution": "Some of these results are doubtful; see the notes after them.", "values": {"highest_mode_slope_cm-1_per_GPa": 3.5, "highest_mode_gruneisen_parameter": 1.52, "least_gruneisen_parameter_of_modes_from_50_cm-1": 0.98, "modes": [{"frequency_cm-1": 98, "symmetry": "B1g", "allowed_in": "Raman", "gruneisen_parameter": 4.6, "slope_cm-1_per_GPa": 1.8, "kinetic_energy_and_motion": "Ta 98%"}, {"frequency_cm-1": 152, "symmetry": "Eg", "allowed_in": "Raman", "gruneisen_parameter": 1.9, "slope_cm-1_per_GPa": 1.1, "kinetic_energy_and_motion": "Ta 98%"}, {"frequency_cm-1": 275, "symmetry": "A2u", "allowed_in": "infrared", "gruneisen_parameter": 2.62, "slope_cm-1_per_GPa": 2.8, "kinetic_energy_and_motion": "Mg 84%"}, {"frequency_cm-1": 302, "symmetry": "Eu", "allowed_in": "infrared", "gruneisen_parameter": 1.52, "slope_cm-1_per_GPa": 1.8, "kinetic_energy_and_motion": "Mg 56%, N 23%, Ta 21%"}, {"frequency_cm-1": 343, "symmetry": "B1g", "allowed_in": "Raman", "gruneisen_parameter": 2.26, "slope_cm-1_per_GPa": 3.0, "kinetic_energy_and_motion": "Mg 98%"}, {"frequency_cm-1": 350, "symmetry": "Eg", "allowed_in": "Raman", "gruneisen_parameter": 0.98, "slope_cm-1_per_GPa": 1.3, "kinetic_energy_and_motion": "Mg 82%, N 16%"}, {"frequency_cm-1": 470, "symmetry": "Eu", "allowed_in": "infrared", "gruneisen_parameter": 2.2, "slope_cm-1_per_GPa": 4.0, "kinetic_energy_and_motion": "N 73%, Mg 25%; stretches Ta–N"}, {"frequency_cm-1": 498, "symmetry": "Eg", "allowed_in": "Raman", "gruneisen_parameter": 2.13, "slope_cm-1_per_GPa": 4.1, "kinetic_energy_and_motion": "N 91%; stretches Ta–N"}, {"frequency_cm-1": 498, "symmetry": "A2u", "allowed_in": "infrared", "gruneisen_parameter": 2.25, "slope_cm-1_per_GPa": 4.3, "kinetic_energy_and_motion": "N 87%; stretches Ta–N and Mg–N"}, {"frequency_cm-1": 583, "symmetry": "Eg", "allowed_in": "Raman", "gruneisen_parameter": 1.27, "slope_cm-1_per_GPa": 2.9, "kinetic_energy_and_motion": "N 92%; stretches Mg–N"}, {"frequency_cm-1": 585, "symmetry": "A1g", "allowed_in": "Raman", "gruneisen_parameter": 1.74, "slope_cm-1_per_GPa": 3.9, "kinetic_energy_and_motion": "N 100%; stretches Ta–N and Mg–N"}, {"frequency_cm-1": 585, "symmetry": "B1g", "allowed_in": "Raman", "gruneisen_parameter": 1.59, "slope_cm-1_per_GPa": 3.6, "kinetic_energy_and_motion": "N 100%; stretches Ta–N and Mg–N"}, {"frequency_cm-1": 586, "symmetry": "Eu", "allowed_in": "infrared", "gruneisen_parameter": 1.25, "slope_cm-1_per_GPa": 2.8, "kinetic_energy_and_motion": "N 92%; stretches Mg–N"}, {"frequency_cm-1": 592, "symmetry": "B2u", "allowed_in": "neither Raman nor infrared", "gruneisen_parameter": 1.52, "slope_cm-1_per_GPa": 3.5, "kinetic_energy_and_motion": "N 100%; stretches Ta–N and Mg–N"}], "bulk_modulus_GPa": 259, "percent_change_of_axes_for_1_percent_of_volume": {"a": 0.29, "c": 0.43}}, "structure": {"origin_choice": 2, "cell": {"a": 4.287, "c": 8.845}, "sites": [["Mg", "4a", 0, 0.75, 0.125], ["Ta", "4b", 0, 0.25, 0.375], ["N", "8e", 0, 0.25, 0.1236]], "relaxed_in": "r²SCAN", "starting_structure": "a calculated one from the Materials Project"}, "ground_state": {"method": "r²SCAN", "program": "dft", "energy_above_hull_meV_per_atom": 72, "magnetic_order": "none"}, "notes_on_the_results": {"notes": ["If it's really a metal, free electrons largely hide the infrared lines.", "A separate calculation of its harmonic spectrum, by frozen waves, found no imaginary mode at its own wavevectors.", "The remaining notes are on the crystal's structure and ground state.", "Learned potentials relaxed some other structures of this formula and put them higher, and DFT didn't calculate them, so one may still be lower."]}, "run_times": {"this_property": ["r²SCAN relaxation in a fixed cell, 5 runs (8 atoms, 1,024 k-points): from 5 s (1 step) to 12 s (3 steps) on 16 vCPUs, summing to 45 s.", "r²SCAN DFPT Γ-point phonons with their ground state, 3 runs (8 atoms, 1,024 k-points): 3.5 to 3.8 min each on 16 vCPUs (Intel Xeon), summing to 11 min.", "Together these used 3.1 vCPU-hours."]}}